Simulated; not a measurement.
{"formula": "Rb2CuAuBr2Cl4", "space_group": "I4/mmm", "property": "Mössbauer parameters", "of": {"nucleus": "197Au"}, "method": {"name": "r²SCAN+rVV10", "program": "dft", "known_error": "Those of linear gold(I) were 11 to 38% too small, and those of square-planar gold(III) up to 1.9 mm/s off, most of all where the measured one is near zero."}, "notes": ["Spin–orbit coupling is left out, which can move the gradients at and beside Au. In our tests it moved some heavy elements' by next to nothing, and Bi's in Bi₂Se₃ by over half.", "The remaining notes are on the crystal's structure and ground state.", "r²SCAN binds monovalent Cu in halides too weakly against divalent Cu and the metal, by 0.3 to 0.5 eV for each Cu atom in our tests against measurement. So it makes the real CuCl, CuBr and CuI unstable, and halides with less Cu too stable.", "r²SCAN+rVV10 puts Cu's and Ag's filled d levels too high, so such a compound's gap is typically 1 to 2 eV too narrow, and can close."], "structure": {"cell": {"a": 7.037, "c": 10.911}, "sites": [["Rb", "4d", 0, 0.5, 0.25], ["Cu", "2a", 0, 0, 0], ["Au", "2b", 0, 0, 0.5], ["Br", "4e", 0, 0, 0.2138], ["Cl", "8h", 0.262, 0.262, 0]], "relaxed_in": "r²SCAN+rVV10", "starting_structure": "a calculated one from the Open Quantum Materials Database"}, "values": {"sites": {"Au": {"isomer_shift_mm_per_s": null, "quadrupole_splitting_mm_per_s": -0.09, "Vzz_1e21_V_per_m2": -0.82, "asymmetry": 0, "Vzz_axis": "along c"}}}, "ground_state": {"method": "r²SCAN+rVV10", "program": "dft", "energy_above_hull_meV_per_atom": 30, "magnetic_order": "none"}, "notes_on_the_results": {"notes": ["The parameters are for atoms at rest. Velocities are for the γ ray of 77.3 keV. The splitting has the sign of eQVzz, for the ground level's tabulated quadrupole moment Q of +547 mb (Stone, IAEA, INDC(NDS)-0833, 2021).", "At Au the isomer shift comes out as −1.09 mm/s.", "By Löwdin's projections in the DFT code, Au's d orbitals hold 9.38 electrons, and dxy + dx²−y² − (dxz + dyz)/2 − dz² is −0.46, with z along the axis of Vzz. These counts move charge from anions to cations, so they compare only between sites with like neighbours, and to about 0.03 electron. A positive imbalance makes Vzz more positive, but uneven p orbitals, which aren't counted, often outweigh it.", "The isomer shift is against a source in Pt, from the density at the nucleus by a straight line that is fitted to the measured shifts of 12 sites. It misses those by nearly a fifth of their range, so the shift isn't given as a value."]}, "run_times": {"this_property": ["r²SCAN+rVV10 single point with electric field gradients (10 atoms, 144 k-points): 20 s on 4 vCPUs (Intel Xeon).", "r²SCAN+rVV10 single point (10 atoms, 144 k-points): 28 s on 4 vCPUs (Intel Xeon).", "Together these used 3.2 vCPU-minutes."]}}